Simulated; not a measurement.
{"formula": "SrIn2As2", "space_group": "P6_3/mmc", "property": "relaxed structure and ground state", "method": {"name": "RPBE", "program": "dft", "in_general": "The crystal is relaxed with density functional theory in a plane-wave PAW code, using RPBE, a GGA functional, with spin. DFT starts from a learned potential's guess (PET-MAD or PET-OMat) where that lies near the starting structure, and from the starting structure too where the guess goes far. A few collinear magnetic orders are tried wherever a moment survives, and the relaxation keeps the starting symmetry unless such an order lowers it. All this is at 0 K, for perfectly ordered crystals, without zero-point energy, spin–orbit coupling, a Hubbard U or long-range dispersion forces."}, "structure": {"cell": {"a": 4.354, "c": 18.569}, "sites": [["Sr", "2a", 0, 0, 0], ["In", "4f", "1/3", "2/3", 0.1727], ["As", "4f", "1/3", "2/3", 0.6086]], "relaxed_in": "RPBE", "starting_structure": "a calculated one from the Materials Project", "before_relaxation": {"space_group": "P6_3/mmc", "cell": {"a": 4.259, "c": 18.205}, "sites": [["Sr", "2a", 0, 0, 0], ["In", "4f", "1/3", "2/3", 0.1731], ["As", "4f", "1/3", "2/3", 0.6088]]}}, "values": {"volume_Å3_per_atom": 30.48, "density_g_per_cm3": 5.09, "formation_energy_eV_per_atom": -0.588, "band_gap_eV": 0.0, "magnetic_order": "none"}, "notes_on_the_results": {"notes": ["Relaxed SrIn₂As₂: space group P6_3/mmc, 10 atoms in the primitive cell, 30.48 Å³ per atom, 5.09 g/cm³", "Neighbours: Sr has 6 As at 3.22 Å [SrAs₆ octahedron, angles 85 to 95°]. In has 3 As at 2.78 Å and 1 In at 2.87 Å [InAs₃, with angles of 103°]. As has 3 In at 2.78 Å and 3 Sr at 3.22 Å.", "Formation energy: −0.588 eV per atom, from fcc Sr (space group Fm-3m, ferromagnetic in RPBE, unlike the real metal), tetragonal In (space group I4/mmm) and grey As (space group R-3m).", "Magnetism: no moments survive from a start with parallel spins.", "Band gap (RPBE): none, or under 0.05 eV, as the valence and conduction bands touch or nearly do. They are at most 0.01 eV apart, and the search goes no further. The density of states at the Fermi level, averaged over about 0.1 eV, is under 0.02 per eV per atom."]}, "run_times": {"this_calculation": ["RPBE single point, 2 runs (10 atoms): 8 s (162 k-points) and 13 s (54 k-points, spin-polarised) on 4 vCPUs (AMD EPYC).", "RPBE relaxation (10 atoms, 98 k-points, 7 steps): 17 s on 4 vCPUs (AMD EPYC).", "RPBE single point with band energies, 4 runs (10 atoms, 98 k-points): from 11 s (bands at 36 k-points) to 12 s (bands at 42 k-points) on 4 vCPUs (AMD EPYC), summing to 47 s.", "RPBE single point with band energies (10 atoms, 98 k-points, bands at 247 k-points): 15 s on 16 vCPUs (Intel Xeon).", "Together these used 9.7 vCPU-minutes."]}}